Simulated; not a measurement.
{"formula": "Rb2Ca2SbP", "space_group": "P4mm", "property": "Mössbauer parameters", "of": {"nucleus": "121Sb"}, "method": {"name": "r²SCAN+rVV10", "program": "dft", "known_error": "In our tests its isomer shifts missed 16 measured ones by 0.5 mm/s on average, and its quadrupole couplings missed 83 measured ones of various elements, three of them Sb's, by 10% in the median."}, "notes": ["The parameters are for atoms at rest. Velocities are for the γ ray of 37.13 keV. The coupling is eQVzz, for the ground level's tabulated quadrupole moment Q of −543 mb (Stone, IAEA, INDC(NDS)-0833, 2021).", "The isomer shift is against InSb, from the density at the nucleus by a straight line that is fitted to the measured shifts of 16 sites. In our tests that line put InSb itself at +0.47 mm/s, and not at zero. How well it ranks similar crystals hasn't been tested.", "Spin–orbit coupling is left out, which can move the gradients at and beside Sb. In our tests it moved some heavy elements' by next to nothing, and Bi's in Bi₂Se₃ by over half.", "The remaining notes are on the crystal's structure and ground state.", "The gap in r²SCAN+rVV10 is typically 20 to 30% too narrow, by our tests.", "With spin–orbit coupling a gap in r²SCAN+rVV10 is usually too narrow, so it needn't be nearer the real one than the gap without."], "structure": {"cell": {"a": 5.176, "c": 8.119}, "sites": [["Rb", "1a", 0, 0, 0], ["Rb", "1b", 0.5, 0.5, 0.2595], ["Ca", "2c", 0.5, 0, 0.6512], ["Sb", "1a", 0, 0, 0.4366], ["P", "1b", 0.5, 0.5, 0.8152]], "relaxed_in": "r²SCAN+rVV10", "starting_structure": "a calculated one from the Open Quantum Materials Database"}, "values": {"sites": {"Sb": {"isomer_shift_mm_per_s": 1.41, "quadrupole_coupling_mm_per_s": -3.17, "Vzz_1e21_V_per_m2": 7.22, "asymmetry": 0, "Vzz_axis": "along c"}}}, "ground_state": {"method": "r²SCAN+rVV10", "program": "dft", "energy_above_hull_meV_per_atom": 18, "magnetic_order": "none"}, "notes_on_the_results": {"notes": ["By Löwdin's projections, Sb's valence shell holds 1.64 s and 4.51 p electrons, of which the p orbital along the axis of Vzz holds 1.47 electrons, and the two across it 1.52 each on average. These counts move charge from anions to cations, so they compare only between sites with like neighbours, and to about 0.03 electron. In our tests an imbalance of under 0.2 electron followed the gradient poorly. In a few test crystals an s electron was worth about −19 mm/s of shift, and a p electron +1."]}, "run_times": {"this_property": ["r²SCAN+rVV10 single point with electric field gradients (6 atoms, 245 k-points): 18 s on 4 vCPUs (Intel Xeon).", "r²SCAN+rVV10 single point (6 atoms, 245 k-points): 26 s on 4 vCPUs (Intel Xeon).", "Together these used 2.9 vCPU-minutes."]}}